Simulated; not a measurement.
{"formula": "C16H8Cl2CuN2O4", "space_group": "P2_1", "property": "orbital make-up of the electronic states", "method": {"name": "r²SCAN+rVV10, with Löwdin's projections of the states", "program": "our DFT code", "known_error": "In our tests on 61 crystals, our DFT code and VASP agreed within 0.05 eV on a centre and 1 point on a share nine times in ten, but another choice of orbitals often changes a share by 10 to 60% of itself, and typically moves a centre by 0.1 eV, or by 0.3 for an early metal's d and 0.7 for a metal's p."}, "notes": ["Our DFT code projects the states on free atoms' orbitals, made orthogonal by Löwdin's method, and our own script averages over energy, so counts and shares are approximate.", "A shell's centre is the mean energy of the middle 80% of its filled states, over all its element's atoms, and its marks are the means around their 10% and 90% points. Its count includes its share of the bonds, so a formally empty shell has one too.", "What a shell has below the lowest energy that is counted, as in the 2s bands of N, O and F, is left out, so its count can be short.", "Energies are from the valence-band top, and states are counted down to −12 eV. A shell may have gaps between its marks, so its centre is a mean and needn't be a level. Weight in a distant band can pull a mark far out, and the centre too.", "The shares of the highest filled and the lowest empty state are means over any states that are degenerate with them. Those within 0.3 eV can differ, since a flatter band nearby can outweigh that state.", "The rest of the states lies in shells that aren't named, such as most elements' outer s, or in no orbital, as between the atoms. Most metals' empty p shells aren't projected on, so their neighbours' counts and shares take in part of that weight.", "The remaining notes are on the crystal's structure and ground state.", "Without a U, the gap in r²SCAN+rVV10 of a compound with moments on an open d shell can be several times too narrow.", "r²SCAN+rVV10 can choose the wrong magnetic order, or give one to a crystal that really has none."], "caution": "The crystal's structure or ground state is in some doubt; see the notes after the results.", "values": {"filled_shells": {"N 2p": {"electrons_per_atom": 3.4, "centre_eV": -5.52, "lower_mark_eV": -9.7, "upper_mark_eV": -2.3}, "H 1s": {"electrons_per_atom": 0.6, "centre_eV": -6.42, "lower_mark_eV": -9.9, "upper_mark_eV": -4.0}, "Cu 3d": {"electrons_per_atom": 9.2, "centre_eV": -2.92, "lower_mark_eV": -5.2, "upper_mark_eV": -1.6}, "C 2p": {"electrons_per_atom": 2.5, "centre_eV": -5.61, "lower_mark_eV": -9.5, "upper_mark_eV": -1.8}, "O 2p": {"electrons_per_atom": 4.6, "centre_eV": -4.06, "lower_mark_eV": -7.7, "upper_mark_eV": -0.8}, "Cl 3p": {"electrons_per_atom": 5.1, "centre_eV": -3.5, "lower_mark_eV": -6.6, "upper_mark_eV": -1.6}}, "shares_within_0.3_eV_of_the_valence_band_top_percent": {"C 2p": 50, "O 2p": 25, "Cl 3p": 20, "Cu 3d": 2, "N 2p": 1, "the rest": 2}, "shares_within_0.3_eV_of_the_conduction_band_bottom_percent": {"Cu 3d": 32, "O 2p": 27, "C 2p": 26, "N 2p": 8, "H 1s": 1, "the rest": 6}, "shares_of_the_highest_filled_state_percent": {"C 2p": 50, "O 2p": 25, "Cl 3p": 20, "Cu 3d": 2, "the rest": 2}, "shares_of_the_lowest_empty_state_percent": {"Cu 3d": 43, "O 2p": 22, "C 2p": 16, "N 2p": 10, "H 1s": 1, "the rest": 7}, "other_spins_edge_below_the_valence_band_top_eV": 0.03, "other_spins_edge_above_the_conduction_band_bottom_eV": 0.06, "top_and_bottom_have_opposite_spins": false}, "structure": {"cell": {"a": 5.161, "b": 17.159, "c": 8.071, "beta": 91.15}, "sites": [["N", "2a", 0.0255, 0, 0.256], ["N", "2a", 0.1305, 0.8565, 0.184], ["H", "2a", 0.0198, 0.76, 0.0494], ["H", "2a", 0.0317, 0.1822, 0.405], ["H", "2a", 0.2168, 0.5932, 0.7855], ["H", "2a", 0.2881, 0.2407, 0.6453], ["H", "2a", 0.3897, 0.6784, 0.1564], ["H", "2a", 0.3539, 0.3753, 0.555], ["H", "2a", 0.4313, 0.1286, 0.55], ["H", "2a", 0.4408, 0.4925, 0.4985], ["Cu", "2a", 0.138, 0.4281, 0.8993], ["C", "2a", 0.0457, 0.5737, 0.7176], ["C", "2a", 0.0531, 0.9527, 0.7312], ["C", "2a", 0.0938, 0.1223, 0.3886], ["C", "2a", 0.1284, 0.8666, 0.6898], ["C", "2a", 0.1623, 0.7824, 0.1377], ["C", "2a", 0.2136, 0.9949, 0.8465], ["C", "2a", 0.2391, 0.971, 0.3328], ["C", "2a", 0.2988, 0.8899, 0.2923], ["C", "2a", 0.3141, 0.0927, 0.4676], ["C", "2a", 0.3539, 0.8356, 0.77], ["C", "2a", 0.3683, 0.738, 0.1976], ["C", "2a", 0.3885, 0.0162, 0.44], ["C", "2a", 0.4342, 0.9621, 0.9176], ["C", "2a", 0.455, 0.2725, 0.6929], ["C", "2a", 0.4947, 0.3794, 0.123], ["C", "2a", 0.4889, 0.3493, 0.6438], ["O", "2a", 0.0095, 0.3312, 0.4103], ["O", "2a", 0.1415, 0.4795, 0.3374], ["O", "2a", 0.2907, 0.3539, 0.0479], ["O", "2a", 0.4137, 0.496, 0.9783], ["Cl", "2a", 0.1422, 0.0919, 0.8849], ["Cl", "2a", 0.4406, 0.74, 0.735]], "relaxed_in": "r²SCAN+rVV10", "starting_structure": "a measured one from the Crystallography Open Database"}, "ground_state": {"method": "r²SCAN+rVV10", "program": "our DFT code", "energy_above_hull_meV_per_atom": 318, "magnetic_order": "ferromagnetic", "kind_of_order_is_decided_in_this_method": false}, "notes_on_the_results": {"notes": ["The remaining notes are on the crystal's structure and ground state.", "Its volume ends 6% smaller than in the measured structure from which it began. The calculation leaves out thermal and zero-point expansion.", "The magnetic order is undecided, since the lowest states are too close to rank with confidence."]}, "run_times": {"this_property": ["Our DFT code, r²SCAN+rVV10 single point with density of states (66 atoms, 45 k-points, 308-point k-mesh for the density of states, spin-polarised): 21 min on 16 vCPUs (AMD EPYC)."]}}